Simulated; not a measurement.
{"formula": "ZrNi", "space_group": "Cmcm", "property": "sound speeds, the Debye temperature, and rough estimates of the thermal conductivity", "method": {"name": "Christoffel's equation for sound, starting from the crystal as relaxed in rVV10", "program": "VASP 6.6.1", "run_in": "rVV10", "by_quantity": ["Debye temperature, longitudinal speed of sound, transverse speed of sound: rVV10, from the elastic constants"], "in_general": "The elastic constants, from strained cells in the ground state's own method, give the speeds and the Debye temperature. Cahill's model gives the conductivity of a glass, and Slack's formula a rough one for the crystal, with no scattering calculated and the anharmonicity guessed from Poisson's ratio. In our test on 51 measured crystals, with r²SCAN's elastic constants, Slack's was typically off by a factor of 2.6, either way. The ground state's own program gives the stresses. Our own scripts fit the elastic constants to them, and apply the published formulas."}, "values": {"longitudinal_sound_speed_of_a_polycrystal_in_km/s": 5.07, "shear_sound_speed_of_a_polycrystal_in_km/s": 2.23, "Debye_mean_of_the_sound_speeds_in_km/s": 2.47, "highest_sound_speed_in_any_direction_in_km/s": 5.65, "lowest_sound_speed_in_any_direction_in_km/s": 1.13, "acoustic_impedance_of_a_polycrystal_in_MRayl": 37.0, "Debye_temperature_from_the_elastic_constants_in_K": 285, "least_lattice_thermal_conductivity_at_300_K_by_Cahill's_model_in_W/(m_K)": 0.73, "lattice_thermal_conductivity_at_300_K_by_Slack's_formula_in_W/(m_K)": null}, "structure": {"cell": {"a": 3.318, "b": 10.029, "c": 4.103}, "sites": [["Zr", "4c", 0, 0.1393, 0.25], ["Ni", "4c", 0, 0.4163, 0.25]], "relaxed_in": "rVV10", "starting_structure": "a measured one from the Crystallography Open Database"}, "notes_on_the_results": {"notes": ["Sound, from the elastic constants by VASP's rVV10: in a polycrystal 5.07 km/s lengthwise and 2.23 in shear, from a bulk modulus of 139 GPa, a shear modulus of 36.1 GPa and a density of 7.29 g/cm³. Its acoustic impedance is 37.0 MRayl.", "The three waves' speeds in km/s are 4.95, 3.00 and 1.13 along a; 5.24, 3.23 and 1.13 along b; 5.20, 3.23 and 3.00 along c. Over all directions they range from 1.13 to 5.65.", "Debye temperature: 285 K, from a mean speed of 2.47 km/s, which is over the single crystal's directions and weights the slowest waves most.", "Cahill's model gives 0.73 W/(m K) at 300 K for the conductivity that its lattice would have as a glass, which is roughly the least that it could have.", "In rVV10 it is a metal, whose electrons carry and scatter heat, so Slack's estimate is left out."]}, "run_times": {"this_calculation": ["The learned potential PET-OMat, finite-difference Hessian to precondition DFT's relaxation, 6 runs (4 atoms): 9 to 10 s each on 4 vCPUs (Intel Xeon), summing to 59 s.", "VASP, rVV10 relaxation in a fixed cell for the elastic constants, 6 runs (4 atoms, 8,712 k-points, 3 steps): 70 min to 2.0 h each on 16 vCPUs, summing to 8.3 h.", "Together these used 133 vCPU-hours."]}}